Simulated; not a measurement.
{"formula": "AlTa3N4", "space_group": "Pm-3m", "property": "barrier to an atom's migration", "of": {"atom": "N", "mechanism": "vacancy", "path": "the easiest"}, "method": {"name": "a search for hops in the learned potential PET-MAD, which gave no path to be calculated in r²SCAN", "program": "UPET 0.3.1 and ASE 3.30", "known_error": "Nonmetals' vacancies in metals weren't tested against measurements, but plain r²SCAN missed 15 measured barriers of other vacancies by 0.12 eV on average."}, "notes": ["Within one search, any second potential only recalculates the energies, with no atom moved, and its figures aren't given here.", "The values leave out spin–orbit coupling."], "values": {"barrier_eV": null}, "structure": {"cell": {"a": 4.356}, "sites": [["Al", "1a", 0, 0, 0], ["Ta", "3c", 0, 0.5, 0.5], ["N", "1b", 0.5, 0.5, 0.5], ["N", "3d", 0.5, 0, 0]], "relaxed_in": "r²SCAN", "starting_structure": "an ordered model of a disordered alloy, made by putting other elements into a structure from the Materials Project or the Crystallography Open Database and relaxing it with the learned potential PET-OMat"}, "ground_state": {"method": "r²SCAN", "program": "dft", "energy_above_hull_meV_per_atom": 570, "magnetic_order": "none"}, "notes_on_the_results": {"notes": ["No barrier is given, since the perfect crystal is unstable in the learned potential PET-MAD: relaxed from small random shifts, its atoms end up to 0.2 Å from their sites, and its energy falls by 35 meV per atom, which is too far for the search to follow hops between those sites. That rests on structures that the potential relaxed and DFT didn't."]}, "run_times": {"this_property": ["The learned potential PET-MAD, relaxations and nudged elastic bands for a vacancy's hops, unfinished (63 atoms): 29 s on 16 vCPUs (Intel Xeon)."]}}